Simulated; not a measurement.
{"formula": "TlNiSbCl6", "space_group": "P312", "property": "band gap", "method": {"name": "HSE06, without phonons or spin–orbit coupling, but for the values that name the coupling", "program": "dft", "known_error": "In our tests on 44 magnetic insulators of 3d metals, HSE06 missed the measured gap, mostly an edge of absorption, by 0.7 eV on average, and was usually too wide."}, "notes": ["Whether the gap is direct is judged in the zone of the magnetic cell, which is twice as large as the crystal's primitive cell and folds its bands.", "Excitations within a partly filled d shell can absorb light far below this gap.", "That is with the moments along c, and is only an estimate, since a magnet's band edges may be other states in the two methods.", "The remaining notes are on the crystal's structure and ground state.", "r²SCAN+U+rVV10 can choose the wrong magnetic order, or give one to a crystal that really has none."], "structure": {"cell": {"a": 6.592, "c": 6.871}, "sites": [["Tl", "1a", 0, 0, 0], ["Ni", "1d", "1/3", "2/3", 0.5], ["Sb", "1f", "2/3", "1/3", 0.5], ["Cl", "6l", 0.0275, 0.3812, 0.7092]], "relaxed_in": "r²SCAN+U+rVV10 (U = 2.4 eV on Ni)", "starting_structure": "a calculated one from the Alexandria database"}, "values": {"band_gap_eV": 3.12, "gap_type": "indirect", "least_direct_gap_eV": 3.29, "band_gap_with_spin_orbit_eV": 3.09, "sizes_of_the_largest_moments_within_atomic_spheres_μB": {"Ni": 1.7}}, "ground_state": {"method": "r²SCAN+U+rVV10", "program": "dft", "energy_above_hull_meV_per_atom": 65, "band_gap_eV": 2.31, "band_gap_with_spin_orbit_eV": 2.28, "magnetic_order": "antiferromagnetic"}, "notes_on_the_results": {"notes": ["The gap with spin–orbit coupling is HSE06's, less the 0.03 eV that the coupling takes from the gap in r²SCAN+U+rVV10 on this structure."]}, "run_times": {"this_property": ["HSE06 single point with band energies (18 atoms, 32 k-points, bands at 1 k-point, spin-polarised): 1.9 min on 16 vCPUs (Intel Xeon)."]}}